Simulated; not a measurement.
{"title": "Electromigration: the electrons' wind on dissolved Ta as it jumps into a vacancy of W", "method": "Plane-wave PAW DFT, at 570 eV with a Fermi–Dirac smearing of 0.1 eV and no spin–orbit coupling, in a cell of 64 sites at the cold lattice. r²SCAN relaxed this named jump's ends, from shaken starts, and its path, by a nudged elastic band of five images, and searched its start and top for lower electronic states. Other routes through the crystal weren't searched here. On a spline through that band, and with no further relaxation, 9 images (half of them by symmetry) gave self-consistent Hamiltonians on 5×5×5 k-points, which the program projected on s, p and d orbitals on 2×2×2. The highest energy is that of a parabola through the top three. The wind is from our own script, and not from that program. It sets each Hamiltonian into the infinite crystal, solves for the scattered waves at the Fermi level (broadened by 0.06 eV) to all orders, fills them as a current would with one relaxation time for all, and sums their work on the atom and its yielding neighbours. Between images it interpolates the Hamiltonians by a cubic, and takes more points of that wherever the force peaks. PBEsol, RPBE and LAK take the same path, scaled to each one's own volume of the crystal, and start from the same spin state. This is a jump in the bulk, whereas atoms in a thin line mostly move along its boundaries and faces. LAK's energies aren't given.", "our tests": "From cells of 64 sites to ones of 108 or 125, r²SCAN's K changed by 1 to 11% for the own atoms of Al, Cu and Mo, by 9 µΩ·cm (over half of a value near zero) for Rh's, and by 40% for Ni in NiAl. From about 100 sites to twice as many, it changed by 7% for that jump and by 4% for one of Al in CuAl2. Twice as many images changed it by 2% or less for Mn in Cu and Nb in Al3Nb, by 3 and 12 µΩ·cm (17% and nearly all, of values near zero) for Ir in IrAl and Rh in RhSi, and by 6 to 48% for Co in Cu, Rh, Ir, W and Co2Si, whose electronic state seems to switch on the way. A band of 11 images changed it by at most 5% in five crooked jumps, and twice the broadening raised Mo's by 11%. On unrelaxed jumps in PBEsol, a rough second route through the program's own linear response gave the force at the top within about 15% in Cu and Al and 35% in Mo. The single relaxation time is untested, and matters most where electrons and holes nearly cancel.", "lab check": "This method missed its lab check. Against 14 firmly measured effective charges times resistivities, nearly all in noble or simple metals, the main method had the wrong sign in 1 (sodium, whose cold cell distorted), and erred by a factor of 1.7 on average, with a wrong sign counted as tenfold. Against 14 less certain ones it had the wrong sign in 4, and the factor was 3.3. In transition metals its sign was wrong in 3 of 4. Most measurements include the direct force, and laboratories differ severalfold. We found none for Ru, Mo, Rh, Ir, W or a compound.", "host": {"formula": "W", "structure": "bcc", "space group": "Im-3m (229)", "a, b and c in r²SCAN, Å": [3.169, 3.169, 3.169]}, "jump": {"sites": "from the W site to another", "length, Å": 2.74, "in units of a, b and c": [0.5, 0.5, 0.5]}, "result": {"about": "K is the current's work over the whole jump, divided by the jump's length, the charge e and the current density. It's negative where the atom is pushed along the electrons' flow, towards the anode, and K over the metal's resistivity is the wind's part of this jump's effective charge Z*. The field's direct force isn't in it. An element's measured Z* combines all the jumps that carry it through the crystal, and a solute's also has the flow of vacancies around it.", "the wind's coefficient K, in µΩ·cm, for a current along the jump": {"r²SCAN": 45, "PBEsol": 67, "RPBE": 59, "LAK": 42}, "K with the Fermi level 0.05 eV lower and higher, in r²SCAN": [37, 53], "direction": "As calculated, with the current along the jump, the wind pushes it against the electrons' flow in each method, and their range is 47% of their mean. K's real sign may be the opposite, since this method often had the wrong sign against the few, uncertain measurements in transition metals.", "the size of its mean force at 10 MA/cm², in r²SCAN, eV/µm": 0.045, "the highest energy over the start, with no current, eV": {"r²SCAN": 1.73, "PBEsol": 1.6, "RPBE": 1.53}, "rates": {"about": "The common logarithm of (kT/h) exp(−E/kT), per second, for this jump once the vacancy is there, with the highest energy as E. The prefactor is assumed, so it may be a power of ten or two off. In our tests, larger cells changed such barriers by up to 7%, or by up to about 2.5 powers of ten at 105 °C.", "105 °C": {"r²SCAN": -10.2, "PBEsol": -8.4, "RPBE": -7.5}, "400 °C": {"r²SCAN": 0.2, "PBEsol": 1.2, "RPBE": 1.7}}}, "along the path, in r²SCAN": {"the atom's progress along the jump at each image, Å": [0.09, 0.38, 0.7, 1.04, 1.37, 1.7, 2.04, 2.36, 2.66], "energy at each image, eV": [0.0, 0.37, 1.2, 1.68, 1.73, 1.68, 1.2, 0.37, 0.0], "K in each stretch between images, µΩ·cm": [202, -66, -28, 99, 98, -28, -66, 202], "its nearest atoms in r²SCAN, Å": {"at the start": ["3 W at 2.74", "3 W at 2.78", "1 W at 2.85", "2 W at 3.11", "1 W at 3.12", "2 W at 3.21", "1 W at 3.22"], "at the top": ["5 W at 2.70", "1 W at 2.71"]}, "the whole defect's resistivity, µΩ·cm per at.%": {"by our script, with Ziman's formula, along the jump": {"at the start": 15.2, "at the middle image": 18.9}}}, "series": ["The electrons' wind on dissolved Ta in conductors for wiring", "The electrons' wind on atoms that jump 2.74 Å into a vacancy of W"], "structures, in r²SCAN": {"crystal": {"primitive vectors, Å": [[-1.5845, 1.5845, 1.5845], [1.5845, -1.5845, 1.5845], [1.5845, 1.5845, -1.5845]], "atoms, Å": ["W 0 0 0"], "supercell, in primitive vectors": [[4, 0, 0], [0, 4, 0], [0, 0, 4]]}, "the jump's two sites, Å": [[0.0, 0.0, 0.0], [1.5845, 1.5845, 1.5845]], "the atom and its nearest at the start, from its first site": ["Ta 0.049 0.05 0.05", "W -1.583 1.605 1.604", "W 1.604 1.605 -1.583", "W 1.605 -1.583 1.606", "W -1.583 -1.583 1.592", "W -1.584 1.592 -1.584", "W 1.592 -1.583 -1.583", "W -1.596 -1.596 -1.596", "W 0.009 0.009 3.163", "W 3.162 0.009 0.01", "W 0.006 3.164 0.006", "W -0.001 -3.164 0", "W -3.164 -0.001 0", "W -0.001 -0.001 -3.165", "W 0.02 3.151 3.15", "W 3.151 3.151 0.02", "W 3.154 0.018 3.153"], "the atom and its nearest at the top, from its first site": ["Ta 0.793 0.793 0.793", "W 1.616 1.617 -1.646", "W 3.231 -0.032 -0.031", "W -1.647 1.616 1.615", "W -0.031 -0.033 3.231", "W 1.617 -1.648 1.619", "W -0.033 3.232 -0.034", "W 0.006 3.129 3.129", "W 3.13 3.129 0.006", "W 1.578 -1.544 -1.544", "W 3.131 0.007 3.13", "W -1.546 -1.545 1.579", "W -1.546 1.577 -1.546", "W 1.585 4.72 1.584", "W 4.721 1.584 1.584", "W 1.585 1.584 4.721", "W -0.001 -3.136 0.001", "W -3.137 0 0", "W 0 0 -3.137", "W 3.16 3.161 3.16", "W -1.576 -1.577 -1.575"]}, "run_times": ["r²SCAN relaxation of the perfect crystal (1 atoms): 5 s on 8 vCPUs (AMD EPYC).", "r²SCAN relaxations and nudged elastic band in the DFT code (63 atoms): 11,327 s on 16 vCPUs (Intel Xeon).", "r²SCAN single points along a jump, with their models in local orbitals, in the DFT code (63 atoms): 1,300 s on 16 vCPUs (Intel Xeon 6975P-C).", "PBEsol stresses of the perfect crystal, for its volume, in the DFT code (1 atoms): 7 s on 8 vCPUs (AMD EPYC).", "PBEsol single points along a jump, with their models in local orbitals, in the DFT code (63 atoms): 1,876 s on 16 vCPUs (Intel Xeon).", "RPBE stresses of the perfect crystal, for its volume, in the DFT code (1 atoms): 7 s on 8 vCPUs (AMD EPYC).", "RPBE single points along a jump, with their models in local orbitals, in the DFT code (63 atoms): 1,163 s on 16 vCPUs (AMD EPYC 9755).", "LAK stresses of the perfect crystal, for its volume, in the DFT code (1 atoms): 7 s on 8 vCPUs (AMD EPYC).", "LAK single points along a jump, with their models in local orbitals, in the DFT code (63 atoms): 1,875 s on 16 vCPUs (Intel Xeon).", "r²SCAN residual resistivity in the DFT code (63 atoms): 95 s on 16 vCPUs (AMD EPYC)."]}